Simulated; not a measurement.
{"formula": "CaNb2O4", "space_group": "Pbcm", "property": "Bader charges", "method": {"name": "r²SCAN, with Bader's analysis of the density", "program": "our DFT code", "known_error": "In our tests on over 100 crystals, our DFT code's and VASP's mean charges of an element differed by 0.01 e in the median, and by about 0.3 e at most, in perchlorates, where our DFT code's match a calculation with all the electrons."}, "notes": ["Sites are numbered by element in the order of the structure's list, and are given only where an element's atoms differ by 0.05 e or more.", "A Bader charge is not an oxidation state: in a salt it's usually smaller, and in an alloy it also counts how the atoms share the space.", "Our own script averages the atoms' charges, and gives any maximum of the density on a bond between two like atoms of a non-metal or metalloid to those atoms.", "The remaining notes are on the crystal's structure and ground state.", "The gap in r²SCAN is typically 20 to 30% too narrow, by our tests."], "structure": {"cell": {"a": 5.058, "b": 11.896, "c": 5.844}, "sites": [["Ca", "4d", 0.1914, 0.0038, 0.25], ["Nb", "4c", 0.3441, 0.25, 0], ["Nb", "4d", 0.1596, 0.7463, 0.25], ["O", "4d", 0.4859, 0.8565, 0.25], ["O", "4d", 0.494, 0.6401, 0.25], ["O", "8e", 0.0075, 0.1378, 0.5043]], "relaxed_in": "r²SCAN", "starting_structure": "a measured one from the Crystallography Open Database"}, "values": {"mean_charges_e": {"Ca": 1.6, "Nb": 1.8, "O": -1.3}, "charges_of_unlike_sites_e": {"O1": -1.27, "O2": -1.28, "O3": -1.32}, "mean_basin_volumes_Å3": {"Ca": 12.6, "Nb": 11.3, "O": 13.2}}, "ground_state": {"method": "r²SCAN", "program": "our DFT code", "energy_above_hull_meV_per_atom": 0, "magnetic_order": "none"}, "run_times": {"this_property": ["Our DFT code, r²SCAN single point with Bader charges (28 atoms, 120 k-points): 17 s on 16 vCPUs (Intel Xeon)."]}}